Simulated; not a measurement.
{"formula": "Mn2Cr(PO4)3", "space_group": "C2/c", "property": "relaxed structure and formation energy", "method": {"name": "r²SCAN+U (U = 1.7 eV on Mn and 1 eV on Cr)", "program": "dft", "known_error": "On oxides and halides with a U in our tests, it missed measured formation enthalpies by 0.03 eV per atom and volumes by 1% on average. Its competing phases and elements may have used any of our builds. Put on one zero, their energies agreed within 0.13 meV per atom in nine of ten, but about one magnetic run in fifty ended in another state."}, "notes": ["A learned potential took the relaxation's first steps, and DFT finished it. No distortion of lower symmetry was looked for, except any that an order of spins or orbitals brings, so the crystal may be unstable against one.", "The hull is built from a list of measured and predicted phases of these elements, in the same method. Most of those were relaxed by a learned potential and then loosely by DFT, which in a few left the potential's cell as it was.", "The energies of the metals with a U, and of O₂, F₂ and Cl₂, each have a shift that is fitted to measured formation enthalpies.", "A label such as P1 counts that element's sites, in the structure's order.", "The formation energy is relative to Mn's fitted energy, Cr's fitted energy, black P (measured enthalpies usually start from red P or else from white P, which lies higher) and O₂'s fitted energy.", "In our tests on oxides, the gap in r²SCAN with a U missed measured ones by 0.5 eV on average, and was about as often too wide as too narrow.", "r²SCAN+U can choose the wrong magnetic order, or give one to a crystal that really has none.", "With a U, an order of the d orbitals can distort a crystal far more than it really does."], "caution": "Some of these results are doubtful; see the notes after them.", "values": {"formation_energy_eV_per_atom": -2.296, "energy_above_hull_meV_per_atom": 87, "band_gap_eV": 0.96, "gap_is_direct": true, "least_direct_gap_eV": 0.96, "density_g_per_cm3": 3.53, "volume_Å3_per_atom": 11.69, "magnetic_order": "ferrimagnetic", "kind_of_order_is_decided_in_this_method": false, "net_moment_μB_per_formula_unit": 3.0, "dimensions_of_bonding": 3, "is_polar": false, "nearest_neighbours_Å": {"P–O": 1.49, "Mn–O": 1.85, "Cr–O": 1.99}, "neighbours": {"Mn": "6 O at 1.85 to 2.24 Å [MnO₆ octahedron, uneven bonds, angles 73 to 106°]", "Cr": "6 O (2 at 1.99, 2 at 2.06 and 2 at 2.09 Å) [CrO₆ octahedron, angles 74 to 106°]", "P1 and P2": "4 O at 1.49 to 1.59 Å", "O1, O2 and O4": "1 P at 1.49 to 1.52 Å and 1 Mn at 1.85 to 2.03 Å (P–O–Mn 145 to 151°)", "O3 and O6": "1 P at 1.55 to 1.57 Å, 1 Cr at 1.99 to 2.09 Å and 1 Mn at 2.02 to 2.24 Å", "O5": "1 P at 1.59 Å, 1 Mn at 1.95 Å and 1 Cr at 2.06 Å"}, "shortest_distances_of_other_pairs_Å": {"Mn–Cr": 2.89}, "lowest_mixture_of_other_formulas": [{"formula": "MnPO4", "space_group": "P2_1/c", "share_of_atoms": 0.667, "formation_energy_eV_per_atom": -2.34, "structure_is_by_analogy": true}, {"formula": "CrPO4", "space_group": "Imma", "share_of_atoms": 0.333, "formation_energy_eV_per_atom": -2.47, "structure_is_from": "the Materials Project"}], "energy_above_that_mixture_meV_per_atom": 87}, "structure": {"cell": {"a": 14.068, "b": 8.47, "c": 8.464, "beta": 123.42}, "sites": [["Mn", "8f", 0.1041, 0.2457, 0.1411], ["Cr", "4c", 0.25, 0.25, 0], ["P", "4e", 0, 0.539, 0.25], ["P", "8f", 0.1507, 0.1011, 0.5546], ["O", "8f", 0.0373, 0.144, 0.5229], ["O", "8f", 0.0482, 0.4364, 0.1635], ["O", "8f", 0.0989, 0.3524, 0.8939], ["O", "8f", 0.1658, 0.1522, 0.4012], ["O", "8f", 0.1718, 0.0837, 0.0685], ["O", "8f", 0.2389, 0.1669, 0.7584]], "relaxed_in": "r²SCAN+U (U = 1.7 eV on Mn and 1 eV on Cr)", "before_relaxation": {"source": "a calculated one from the Alexandria database", "space_group": "R-3c", "cell": {"a": 8.653, "c": 20.42}, "sites": [["Mn", "12c", 0, 0, 0.1452], ["Cr", "6b", 0, 0, 0], ["P", "18e", 0.2992, 0, 0.25], ["O", "36f", 0.0074, 0.2073, 0.3123], ["O", "36f", 0.0077, 0.175, 0.928]]}}, "notes_on_the_results": {"notes": ["The crystal's relaxation began in space group R-3c with 36 atoms in the primitive cell, and didn't keep that symmetry.", "Through its 6 O, Mn shares a face with 1 Cr, and corners with 6 P. Through its 6 O, Cr shares faces with 2 Mn, and corners with 6 P. Through its 4 O, each P shares corners with 4 Mn and 2 Cr.", "No other structure of this formula was found to lie lower.", "The magnetic order is undecided, since the lowest states are too close to rank with confidence.", "The gap depends on the order: in r²SCAN+U and on the same k-points, another state, with opposed spins and no net moment, has a gap that is 0.39 eV wider.", "Occupations of the d shells' natural orbitals, out of 1 for each spin, with U = 1 eV on Cr and 1.7 eV on Mn: Mn, majority 0.99 × 3, 0.98, 0.41 and minority 0.22, 0.14, 0.09, 0.07, 0.06; Cr, majority 0.98, 0.97 × 2, 0.28, 0.27 and minority 0.22, 0.20, 0.08 × 2, 0.06.", "The electrons with a U may settle in several states, and this is the lowest that a search found in this cell. The orbitals with a U have less symmetry than the starting structure, and the atoms were free to follow.", "The band gap is direct, at the zone-boundary point k = (1, 0, 0). Both edges of the gap belong to the majority spin. Here k is in the reciprocal axes of the conventional cell."]}, "run_times": {"relaxation_and_ground_state": ["The learned potential PET-OMat, first guess at the structure, which DFT may not use (36 atoms): 12 s on 4 vCPUs (Intel Xeon).", "r²SCAN+U single point, 6 runs (36 atoms, 3×3×3 k-mesh, spin-polarised): 24 s to 3.3 min each on 4 vCPUs (AMD EPYC), summing to 10 min.", "r²SCAN+U single point, 24 runs (spin-polarised): from 16 s (36 atoms, 24 k-points) to 75 s (36 atoms, 128 k-points) on 16 vCPUs, summing to 11 min.", "r²SCAN+U search for the lowest filling of the orbitals, 3 runs (36 atoms, spin-polarised, light settings): from 51 s (8 k-points) to 2.1 min (9 k-points) on 4 vCPUs (AMD EPYC), summing to 4.7 min.", "r²SCAN+U relaxation, 9 runs (spin-polarised): from 56 s (36 atoms, 48 k-points, 2 steps) to 4.3 min (36 atoms, 120 k-points, 7 steps) on 16 vCPUs (AMD EPYC), summing to 16 min.", "r²SCAN+U single point with band energies, 3 runs (36 atoms, 120 k-points, spin-polarised): from 1.9 min (bands at 38 k-points) to 3.4 min (bands at 228 k-points) on 16 vCPUs (AMD EPYC), summing to 7.4 min.", "Together these used 10 vCPU-hours."]}}